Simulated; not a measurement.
{"formula": "Ca3Pd7Au2", "space_group": "R-3m", "property": "plasma frequency and Fermi velocity", "method": {"name": "r²SCAN", "program": "The DFT code and BoltzTraP2 26.3.1", "known_error": "In our tests on 28 metals, its plasma frequencies missed the measured ones by 13% in the median and were mostly too high, most of all in the magnets Fe and FeSn, at 1.7 and 2.6 times the measured."}, "notes": ["BoltzTraP2 interpolated the bands from 290 irreducible k-points. The sums over the Fermi surface are at 300 K, without spin–orbit coupling. The plasma frequency is Drude's, unscreened. All electrons are taken to have one mean free path λ, which isn't calculated. Correlations that make electrons heavier are left out."], "structure": {"cell": {"a": 5.407, "c": 26.756}, "sites": [["Ca", "3a", 0, 0, 0], ["Ca", "6c", 0, 0, 0.1402], ["Pd", "3b", 0, 0, 0.5], ["Pd", "18h", 0.1656, 0.8344, 0.248], ["Au", "6c", 0, 0, 0.3331]], "relaxed_in": "r²SCAN", "starting_structure": "a calculated one from the Alexandria database"}, "values": {"plasma_frequency_eV": 3.28, "rms_fermi_velocity_1e5_m_per_s": 4.04, "resistivity_times_mean_free_path_1e-16_ohm_m2": 20.0, "lowest_plasma_frequency_eV": 3.03, "highest_plasma_frequency_eV": 3.4, "resistivity_times_mean_free_path_along_best_axis_1e-16_ohm_m2": 19.1, "resistivity_times_mean_free_path_along_worst_axis_1e-16_ohm_m2": 22.1}, "ground_state": {"method": "r²SCAN", "program": "dft", "energy_above_hull_meV_per_atom": 0, "magnetic_order": "none"}, "notes_on_the_results": {"notes": ["The plasma frequency is 3.40 eV in the ab plane and 3.03 along c, with a root mean square of 3.28. On their own k-mesh, these sums have 0.47 states per eV and atom at the Fermi level.", "The resistivity times λ is 19.1 × 10⁻¹⁶ Ω m² in the ab plane and 22.1 along c, with a harmonic mean of 20.0."]}, "run_times": {"this_property": ["r²SCAN single point with band energies, 5 runs (12 atoms, 242 k-points): from 10 s (bands at 48 k-points) to 32 s (bands at 320 k-points) on 16 vCPUs (AMD EPYC), summing to 1.7 min.", "BoltzTraP2, band interpolation and Boltzmann transport, 3 runs (12 atoms, 7 bands): from 3 s (48 irreducible k-points) to 6 s (290 irreducible k-points) on 4 vCPUs (AMD EPYC), summing to 14 s.", "Together these used 29 vCPU-minutes."]}}